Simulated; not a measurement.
{"formula": "LiMgTl", "space_group": "P6_3/mmc", "property": "plasma frequency and Fermi velocity", "method": {"name": "r²SCAN", "program": "The DFT code and BoltzTraP2 26.3.1", "known_error": "In our tests on 28 metals, its plasma frequencies missed the measured ones by 13% in the median and were mostly too high, most of all in the magnets Fe and FeSn, at 1.7 and 2.6 times the measured."}, "notes": ["BoltzTraP2 interpolated the bands from 825 irreducible k-points. The sums over the Fermi surface are at 300 K, without spin–orbit coupling. The plasma frequency is Drude's, unscreened. All electrons are taken to have one mean free path λ, which isn't calculated. Correlations that make electrons heavier are left out."], "values": {"plasma_frequency_eV": 6.49, "rms_fermi_velocity_1e5_m_per_s": 10.0, "resistivity_times_mean_free_path_1e-16_ohm_m2": 12.2, "lowest_plasma_frequency_eV": 6.42, "highest_plasma_frequency_eV": 6.62, "resistivity_times_mean_free_path_along_best_axis_1e-16_ohm_m2": 11.8, "resistivity_times_mean_free_path_along_worst_axis_1e-16_ohm_m2": 12.5}, "structure": {"cell": {"a": 4.832, "c": 6.095}, "sites": [["Li", "2c", "1/3", "2/3", 0.25], ["Mg", "2a", 0, 0, 0], ["Tl", "2d", "1/3", "2/3", 0.75]], "relaxed_in": "r²SCAN", "starting_structure": "a calculated one from the Open Quantum Materials Database"}, "ground_state": {"method": "r²SCAN", "program": "dft", "energy_above_hull_meV_per_atom": 0, "magnetic_order": "none"}, "notes_on_the_results": {"notes": ["The plasma frequency is 6.42 eV in the ab plane and 6.62 along c, with a root mean square of 6.49. On their own k-mesh, these sums have 0.33 states per eV and atom at the Fermi level.", "The resistivity times λ is 12.5 × 10⁻¹⁶ Ω m² in the ab plane and 11.8 along c, with a harmonic mean of 12.2."]}, "run_times": {"this_property": ["r²SCAN single point with band energies, 2 runs (6 atoms, 448 k-points): 20 s (bands at 70 k-points) and 23 s (bands at 144 k-points) on 4 vCPUs (Intel Xeon).", "r²SCAN single point with band energies, 5 runs (6 atoms, 448 k-points): from 3 s to 12 s (both of those: bands at 320 k-points) on 16 vCPUs, summing to 31 s.", "BoltzTraP2, band interpolation and Boltzmann transport, 4 runs (6 atoms, 6 bands): from 13 s (144 irreducible k-points) to 21 s (825 irreducible k-points) on 4 vCPUs (AMD EPYC), summing to 62 s.", "Together these used 15 vCPU-minutes."]}}